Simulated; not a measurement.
{"formula": "Sc4NbRh5", "space_group": "P4/mmm", "property": "optical response and colour of a metal", "method": {"name": "r²SCAN", "program": "dft", "known_error": "In our tests on 21 metals, its reflectance near 633 nm missed the measured one by 4 percentage points in the median, but by 19 to 28 in copper, TiN and AuAl₂, and in an earlier test by 38 in VN."}, "notes": ["The spectrum is that of independent particles, without local fields or spin–orbit coupling. The free electrons' damping isn't calculated, but taken as 0.1 eV. The transitions between bands are smeared by 0.1 eV, and their lifetimes, which would smooth peaks and dips, are left out.", "A reflectance is a flat surface's at normal incidence, and the colour is that of its mirror reflection in daylight. They and ε are means over polarisations. The film is free-standing and has that mean ε, and the sunlight is AM1.5G. The sphere is far smaller than the wavelength, and a value for a range is a mean over photon energy. The dip is the lowest clear local minimum from 390 to 750 nm, and its place is only rough.", "The lowest plasmon is taken as the first energy at which ε₁ rises through zero with an ε₂ under 2, or under 5 if that zero is sharp. The strongest peak of energy loss can lie far higher. Over 8 eV ε₁ often grazes zero, so the plasmon can be many eV wide, and another zero could have counted. Its energy hasn't been tested against measurement."], "values": {"unscreened_plasma_energy_of_free_electrons_eV": 4.32, "least_unscreened_plasma_energy_over_polarisations_eV": 3.89, "polarisation_of_plasmon_and_onset": "along c", "lowest_plasmon_eV": 10.97, "interband_onset_eV": null, "reflectance_percent": {"450 nm": 34, "550 nm": 47, "633 nm": 58, "650 nm": 59}, "permittivity_at_633_nm": {"ε1": -5.7, "ε2": 13}, "dip_in_reflectance": {"wavelength_nm": 430, "reflectance_percent": 34}, "interband_ε2": {"0.5 eV": 94, "0.75 eV": 58, "1 eV": 33, "1.25 eV": 28, "1.5 eV": 19, "2 eV": 12, "3 eV": 9.0, "5 eV": 14}, "plasmonic_quality_−ε1/ε2_at_633_nm": 0.43, "colour_CIELAB": {"L*": 74, "a*": 5, "b*": 15, "C*": 16}, "sunlight_absorbed_by_an_opaque_piece_percent": 40, "daylight_through_a_10_nm_film_percent": 38, "width_of_hyperbolic_range_eV": 0.0, "absorption_of_a_small_sphere_in_water_um2_per_um3": {"400 to 700 nm": 19, "700 to 1350 nm": 5.5}, "mean_interband_ε2_from_800_to_2500_nm": 43}, "structure": {"cell": {"a": 3.151, "c": 16.497}, "sites": [["Sc", "2g", 0, 0, 0.2016], ["Sc", "2g", 0, 0, 0.4004], ["Nb", "1a", 0, 0, 0], ["Rh", "1d", 0.5, 0.5, 0.5], ["Rh", "2h", 0.5, 0.5, 0.1], ["Rh", "2h", 0.5, 0.5, 0.3002]], "relaxed_in": "r²SCAN", "starting_structure": "a calculated one from the Alexandria database"}, "ground_state": {"method": "r²SCAN", "program": "dft", "energy_above_hull_meV_per_atom": 51, "magnetic_order": "none"}, "notes_on_the_results": {"notes": ["The free electrons' plasma energy is 4.32 eV (3.9 across c and 5.1 along c). The plasmon is given for light polarised along c, where the crystal conducts best. That polarisation's ε₁ first rises through zero at 2.43 eV, but with an ε₂ of 7.3 that is too damped to count as a plasmon. The lowest zero that is sharp, or has little loss, is the plasmon at 10.97 eV.", "Up to 8 eV, the mean ε₂ of the transitions between bands has a local peak of 21 at 4.5 eV. For light polarised along c, the ε₂ of the transitions between bands is already over 1 at 0.3 eV, the lowest energy that is looked at, so no onset is given. A clear window, in which it stays under 1 just above the plasmon, is looked for only where the plasmon lies under 5 eV.", "At 633 nm, depending on the polarisation, it reflects 56% across c and 60% along c, a contrast of 4 points.", "Between 0.5 and 5 eV, a small sphere of it in water absorbs with its most prominent peak at 2.40 eV, where its cross-section for each volume is 25 μm² per μm³ and ε is −0.46 + 7.5i for the polarisation that absorbs most. By 5 eV that cross-section has risen further, to 37. The sphere's plasmon needs ε₁ near −3.5 and a small ε₂.", "From 4.42 eV to 4.50 eV, ε₁ is negative for one polarisation and positive for another. But to count as hyperbolic it has to be larger in size than ε₂ in both, and no such range is 0.05 eV wide. Within that stretch it comes nearest at 4.46 eV, where ε is −0.73 + 20i across c and 0.69 + 22i along c."]}, "run_times": {"this_property": ["r²SCAN single point with independent-particle optics (10 atoms, 392 k-points, 172 bands, k·p interpolation between the k-points): 2.0 min on 4 vCPUs (AMD EPYC)."]}}